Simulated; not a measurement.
{"formula": "Sr2RhPdSn4", "space_group": "Amm2", "property": "electric field gradients and quadrupole couplings", "method": {"name": "r²SCAN", "program": "our DFT code", "known_error": "In our tests on 74 crystals, 83 quadrupole couplings of various elements lay typically 10% from the measured ones, and within 25% four times in five, though small ones can be far off."}, "notes": ["The gradients are for atoms at rest. Vzz is the tensor's principal value of largest size. A coupling is the size of eQVzz/h, for the isotope's tabulated quadrupole moment Q (Stone, IAEA, INDC(NDS)-0833, 2021). A site's number counts its element's sites in the structure's order.", "Spin–orbit coupling is left out, which can move the gradients at and beside Sn. In our tests it moved some heavy elements' by next to nothing, and Bi's in Bi₂Se₃ by over half.", "The gradient at Pd is what is left of large parts that cancel. In our repeats of gradients over 0.3 × 10²¹ V/m² that passed our other checks, our DFT code's and VASP's sizes differed by over a quarter at 3 of 36 sites of Pd and 12 of 55 of Pt."], "caution": "Some of these results are doubtful; see the notes after them.", "values": {"sites": {"Sr1": {"Vzz_1e21_V_per_m2": -5.55, "asymmetry": 0.66, "isotope": "87Sr", "quadrupole_coupling_size_MHz": 40.9, "highest_NQR_line_MHz": 6.58}, "Sr2": {"Vzz_1e21_V_per_m2": 3.71, "asymmetry": 0.98, "isotope": "87Sr", "quadrupole_coupling_size_MHz": 27.3, "highest_NQR_line_MHz": 4.18}, "Rh": {"Vzz_1e21_V_per_m2": -3.58, "asymmetry": 0.03}, "Pd": {"Vzz_1e21_V_per_m2": -2.64, "asymmetry": 0.37, "Vzz_axis": "along b", "isotope": "105Pd", "quadrupole_coupling_size_MHz": 42.2, "highest_NQR_line_MHz": 12.3}, "Sn1": {"Vzz_1e21_V_per_m2": 15.1, "asymmetry": 0.42}, "Sn2": {"Vzz_1e21_V_per_m2": 9.14, "asymmetry": 0.22}}}, "structure": {"cell": {"a": 7.659, "b": 4.397, "c": 11.861}, "sites": [["Sr", "2a", 0, 0, 0], ["Sr", "2b", 0.5, 0, 0.1171], ["Rh", "2a", 0, 0, 0.2711], ["Pd", "2b", 0.5, 0, 0.8443], ["Sn", "4c", 0.1967, 0, 0.7146], ["Sn", "4c", 0.2966, 0, 0.4015]], "relaxed_in": "r²SCAN", "starting_structure": "a calculated one from the Open Quantum Materials Database"}, "ground_state": {"method": "r²SCAN", "program": "our DFT code", "energy_above_hull_meV_per_atom": 5, "magnetic_order": "none"}, "notes_on_the_results": {"notes": ["At Pd, a coarser mesh of k-points changes the gradient by 5%.", "By Löwdin's projections, Pd's d orbitals hold 9.34 electrons, and dxy + dx²−y² − (dxz + dyz)/2 − dz² is +0.01, with z along the axis of Vzz. These counts move charge from anions to cations, so they compare only between sites with like neighbours, and to about 0.03 electron. A positive imbalance makes Vzz more positive, but uneven p orbitals, which aren't counted, often outweigh it.", "At Sr1, Sr2, Rh, Sn1 and Sn2, a coarser mesh of k-points may change the gradient by up to a quarter, or by 0.04 × 10²¹ V/m² where it is small.", "Where the asymmetry is near 1, Vzz's sign and axis say little."]}, "run_times": {"this_property": ["Our DFT code, r²SCAN single point with electric field gradients, 2 runs (8 atoms): 17 s (960 k-points) and 27 s (2,058 k-points) on 16 vCPUs (AMD EPYC).", "Our DFT code, r²SCAN single point (8 atoms, 540 k-points): 59 s on 4 vCPUs (AMD EPYC).", "Together these used 16 vCPU-minutes."]}}